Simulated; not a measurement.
{"formula": "K2PuW3O12", "space_group": "R-3m", "property": "band gap", "method": {"name": "HSE06, without phonons or spin–orbit coupling", "program": "dft", "known_error": "We have no test on such magnets, and in our tests on four magnetic dioxides of actinides HSE06 missed the measured gap by 0.3 eV on average."}, "notes": ["Whether the gap is direct is judged in the zone of the magnetic cell, which is twice as large as the crystal's primitive cell and folds its bands.", "Spin–orbit coupling, which is left out, splits a partly filled f shell, and may change this gap markedly.", "The remaining notes are on the crystal's structure and ground state.", "A partly filled 5f shell has several states in r²SCAN, and a calculation can end in one that is up to 0.1 eV per atom above the lowest, with another gap and another ranking of the magnetic orders.", "r²SCAN puts the filled 5f levels of plutonium too high and the empty ones too low, so the real gap may be much wider than r²SCAN's, as it was by 1.5 to 2 eV in our tests of three dioxides.", "r²SCAN can choose the wrong magnetic order, or give one to a crystal that really has none."], "caution": "The crystal's structure or ground state is in some doubt; see the notes after the results.", "values": {"band_gap_eV": 2.7, "gap_type": "indirect", "least_direct_gap_eV": 2.79, "band_gap_with_spin_orbit_eV": null}, "structure": {"cell": {"a": 7.376, "c": 18.588}, "sites": [["K", "6c", 0, 0, 0.3431], ["Pu", "3a", 0, 0, 0], ["W", "9d", 0.5, 0, 0.5], ["O", "18h", 0.1205, 0.8795, 0.1787], ["O", "18h", 0.1437, 0.8563, 0.9337]], "relaxed_in": "r²SCAN", "starting_structure": "a calculated one from the Alexandria database"}, "ground_state": {"method": "r²SCAN", "program": "dft", "energy_above_hull_meV_per_atom": 83, "band_gap_eV": 0.96, "band_gap_with_spin_orbit_eV": 0.74, "magnetic_order": "antiferromagnetic"}, "notes_on_the_results": {"notes": ["HSE06 with spin–orbit coupling isn't set up here for magnets. The change that the coupling makes in r²SCAN would leave a gap of 2.48 eV, but what it does to this partly filled shell there needn't hold in HSE06.", "The remaining notes are on the crystal's structure and ground state.", "The ground state's moments on plutonium are the spins alone, without the orbital moments that spin–orbit coupling brings. The real moments on plutonium, and their order, may be quite different, or they may vanish.", "In its magnetic order, a distortion strains the crystal by up to 1.0% and shifts atoms by up to 0.09 Å, which is averaged out in the structure that is given.", "The ground state's band edges weren't searched for again with spin–orbit coupling, so its gap with that may be too wide."]}, "run_times": {"this_property": ["HSE06 single point with band energies, 2 runs (36 atoms, 15 k-points, bands at 5 k-points, spin-polarised): 18 to 20 min each on 32 vCPUs (Intel Xeon).", "PBEsol+U single point, 2 runs (36 atoms, 4 k-points, spin-polarised): 34 to 48 s each on 4 vCPUs (Intel Xeon).", "PBEsol+U search for the lowest filling of the orbitals (36 atoms, 4 k-points, spin-polarised, light settings): 3.3 min on 4 vCPUs (Intel Xeon).", "Together these used 20 vCPU-hours."]}}